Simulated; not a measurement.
{"formula": "Cu11V6O26", "space_group": "P-1", "property": "magnetic ordering temperature, exchange couplings and magnons", "method": {"name": "r²SCAN fit to collinear orders' energies, with a classical Monte Carlo", "program": "The DFT code and UppASD 6.0.2", "known_error": "On insulators in our tests, it came within a quarter of the measured ordering temperature for 8 of 17, and was mostly too high."}, "notes": ["The Curie–Weiss temperature is much rougher than an ordering temperature, and can have the wrong sign where couplings compete.", "An element's sites are numbered as they come in the structure.", "The remaining notes are on the crystal's structure and ground state.", "r²SCAN can choose the wrong magnetic order, or give one to a crystal that really has none."], "caution": "Some of these results are doubtful; see the notes after them.", "structure": {"cell": {"a": 8.044, "b": 8.132, "c": 8.206, "alpha": 106.15, "beta": 107.28, "gamma": 91.01}, "sites": [["Cu", "1a", 0, 0, 0], ["Cu", "2i", 0.1327, 0.7888, 0.2569], ["Cu", "2i", 0.1366, 0.3757, 0.1444], ["Cu", "2i", 0.279, 0.5796, 0.5094], ["Cu", "2i", 0.2796, 0.1625, 0.8571], ["Cu", "2i", 0.4962, 0.2951, 0.6623], ["V", "2i", 0.0775, 0.1908, 0.4385], ["V", "2i", 0.2671, 0.5882, 0.9362], ["V", "2i", 0.4328, 0.0946, 0.2456], ["O", "2i", 0.0249, 1.0039, 0.2494], ["O", "2i", 0.0901, 0.7869, 0.4778], ["O", "2i", 0.1109, 0.3685, 0.3704], ["O", "2i", 0.1142, 0.7271, 0.9933], ["O", "2i", 0.1809, 0.3799, 0.9272], ["O", "2i", 0.2405, 0.1223, 0.0731], ["O", "2i", 0.2603, 0.1851, 0.6112], ["O", "2i", 0.2685, 0.5963, 0.2789], ["O", "2i", 0.284, 0.5727, 0.7359], ["O", "2i", 0.3754, 0.946, 0.3247], ["O", "2i", 0.3924, 0.9595, 0.8196], ["O", "2i", 0.4683, 0.6657, 0.0886], ["O", "2i", 0.4901, 0.2898, 0.4233]], "relaxed_in": "r²SCAN", "starting_structure": "a measured one from the Crystallography Open Database"}, "values": {"neel_temperature_K": null}, "ground_state": {"method": "r²SCAN", "program": "dft", "energy_above_hull_meV_per_atom": 10, "magnetic_order": "antiferromagnetic"}, "notes_on_the_results": {"notes": ["The fit is too poor for any of the figures below to be given as a value. Such a misfit comes from couplings of more than two spins, from orbitals that are filled differently in different orders, or from longer couplings than could be fitted.", "The couplings are from the energies of collinear orders, with the relaxed crystal held. 21 runs were made, in cells of up to 86 atoms, of which 2 are left out, for moments that changed their sizes or directions. The k-meshes have 12 to 27 points.", "They are fitted to E = −Σ J e·e over pairs of unit vectors, so a positive J favours parallel spins. There are 9 couplings, out to 3.2 Å, which take in those of longer bonds. Of the couplings, 8 are too small to tell from none, and taken as none. The fit misses the energies by 5.2 meV per spin, where those energies span 17 meV per spin. The spins are Cu1 0.6, Cu2 0.6, Cu3 0.6, Cu4 0.6, Cu5 0.7 and Cu6 0.6 μB, within atomic spheres.", "The chief couplings in meV, each with the first atom's number of such neighbours: Cu3–Cu4 +11.4 (1 at 2.86 Å).", "All of one atom's couplings add up to: Cu1 0.00, Cu2 0.00, Cu3 +11.4, Cu4 +11.4, Cu5 0.00, Cu6 0.00 meV.", "In the model this order is stable against every small turn, so no spiral, canting or other order lies lower.", "In a classical Monte Carlo (UppASD) it is disordered even at a twenty-fifth of the 44 K of mean field, so no ordering temperature or magnons are given. Its couplings of over a twentieth of the strongest join the spins only into small groups. The Curie–Weiss temperature is +16 K.", "With the same couplings, quantum spins that all had one S would have mean-field and Curie–Weiss temperatures (S + 1)/S times as large as these classical ones. But the model's moments differ in size, and if the real spins do too, no such factor holds.", "The remaining notes are on the crystal's structure and ground state.", "In rougher runs, whose k-points may differ, another magnetic order has nearly the lowest one's energy, and a gap in r²SCAN that is about 0.3 eV narrower.", "Without a U, the gap in r²SCAN of a compound with moments on an open d shell can be several times too narrow."]}, "run_times": {"this_property": ["r²SCAN single point, 21 runs (spin-polarised): from 33 s to 2.0 min (both of those: 43 atoms, 3×3×3 k-mesh) on 16 vCPUs, summing to 24 min.", "UppASD, classical Heisenberg Monte Carlo temperature scan with the model's ground state and spin waves (22 spins and 4 couplings per cell, supercells of some thousands of spins): 7 s on 16 vCPUs (AMD EPYC).", "Together these used 6.5 vCPU-hours."]}}